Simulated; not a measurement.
{"formula": "La5Ge2Bi2", "space_group": "Cmce", "property": "orbital make-up of the electronic states", "method": {"name": "r²SCAN+rVV10, with Löwdin's projections of the states", "program": "our DFT code", "known_error": "In our tests on 61 crystals, our DFT code and VASP agreed within 0.05 eV on a centre and 1 point on a share nine times in ten, but another choice of orbitals often changes a share by 10 to 60% of itself, and typically moves a centre by 0.1 eV, or by 0.3 for an early metal's d and 0.7 for a metal's p."}, "notes": ["Our DFT code projects the states on free atoms' orbitals, made orthogonal by Löwdin's method, and our own script averages over energy, so counts and shares are approximate.", "A shell's centre is the mean energy of the middle 80% of its filled states, over all its element's atoms, and its marks are the means around their 10% and 90% points. Its count includes its share of the bonds, so a formally empty shell has one too.", "Energies are from the Fermi level, and states are counted down to −12 eV, or −17 for La 5d, Ge 4s, Ge 4p, Bi 6s and Bi 6p. A shell may have gaps between its marks, so its centre is a mean and needn't be a level. Weight in a distant band can pull a mark far out, and the centre too.", "Densities of states are of both spins, and are converged to about 5%, except beside narrow peaks and in dips. Those at the Fermi level are averaged over about 0.1 eV, so beside a steep edge they take in its tail.", "The rest of the states lies in shells that aren't named, such as most elements' outer s, or in no orbital, as between the atoms. Most metals' empty p shells aren't projected on, so their neighbours' counts and shares take in part of that weight.", "The d shell of La is wide enough to take in part of the neighbours' states, so its weight in the filled states and at the Fermi level can be too high.", "The f shell of La is empty in the free atom, so its count is mixed in from other states, and its weight in the filled states and at the Fermi level depends much on the projection.", "These states are calculated without spin–orbit coupling, which would split Bi 6p."], "caution": "The crystal's structure or ground state is in some doubt; see the notes after the results.", "values": {"filled_shells": {"La 5d": {"electrons_per_atom": 2.0, "centre_eV": null, "lower_mark_eV": null, "upper_mark_eV": -0.4}, "La 4f": {"electrons_per_atom": 0.1, "centre_eV": -1.51, "lower_mark_eV": -3.8, "upper_mark_eV": -0.4}, "Ge 4s": {"electrons_per_atom": 1.4, "centre_eV": -7.9, "lower_mark_eV": -8.3, "upper_mark_eV": -7.1}, "Ge 4p": {"electrons_per_atom": 2.9, "centre_eV": -1.73, "lower_mark_eV": -2.9, "upper_mark_eV": -0.9}, "Bi 6s": {"electrons_per_atom": 1.6, "centre_eV": -10.79, "lower_mark_eV": -11.0, "upper_mark_eV": -10.5}, "Bi 6p": {"electrons_per_atom": 3.7, "centre_eV": -2.33, "lower_mark_eV": -3.3, "upper_mark_eV": -1.2}}, "states_at_the_fermi_level_per_eV_per_atom": 0.73, "mean_states_per_eV_per_atom_in_ranges_from_the_fermi_level": {"−1.5 to 0 eV": 0.57, "−0.3 to 0 eV": 0.4, "0 to 0.3 eV": 0.9, "0 to 1.5 eV": 1.05}, "shares_at_the_fermi_level_percent": {"La 5d": 85, "La 4f": 6, "Bi 6p": 3, "Ge 4p": 2, "the rest": 4}, "states_at_the_fermi_level_per_eV_per_atom_of_its_element": {"La 5d": 1.11, "La 4f": 0.073, "Ge 4s": 0.004, "Ge 4p": 0.08, "Bi 6s": 0.007, "Bi 6p": 0.083}}, "structure": {"cell": {"a": 16.165, "b": 8.437, "c": 8.467}, "sites": [["La", "4a", 0, 0, 0], ["La", "16g", 0.1267, 0.1644, 0.3376], ["Ge", "8f", 0, 0.1422, 0.6417], ["Bi", "8d", 0.2049, 0, 0]], "relaxed_in": "r²SCAN+rVV10", "starting_structure": "a calculated one from the Alexandria database"}, "ground_state": {"method": "r²SCAN+rVV10", "program": "our DFT code", "energy_above_hull_meV_per_atom": 31, "magnetic_order": "ferromagnetic", "kind_of_order_is_decided_in_this_method": false}, "notes_on_the_results": {"notes": ["Part of La 5d lies far down, among the s bands, which pull its lower mark down to −6.4 eV, and can pull its centre too, which comes out at −2.03 eV, so neither is given as a value.", "Within 1.5 eV of the Fermi level the density of states, per eV and atom and averaged over about 0.1 eV, is highest (2.31) at the upper end of that range. Within 1.5 eV of the Fermi level it is lowest (0.15) at −0.30 eV.", "The remaining notes are on the crystal's structure and ground state.", "The magnetic order is undecided, since the lowest states are too close to rank with confidence. DFT often gives a metal weak moments that the real one lacks, so this one's may not be real."]}, "run_times": {"this_property": ["Our DFT code, r²SCAN+rVV10 single point with density of states (18 atoms, 5×5×5 k-mesh, 648-point k-mesh for the density of states, spin-polarised): 3.6 min on 16 vCPUs (AMD EPYC)."]}}